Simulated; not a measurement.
{"material": "amorphous SiO₂/largely crystalline HfO₂ with an oxide layer of 75% Ce and 25% Tc", "family": "dipole layers between amorphous silica and largely crystalline hafnia", "design": {"dopant": "Ce", "codopant": "Tc", "share": 25}, "added_cations_1e14_per_cm2": {"Ce": 5.44, "Tc": 1.81}, "method": "Learned potentials made this structure. NEP89 quenched the two films, and PET-MAD relaxed them, and then, with every mass set to 25 u, melted the middle of the stack at 5000 K, held it at 3200 K for 4.5 ps, cooled it to 1400 K in 9 ps and then to 100 K, and relaxed it. r²SCAN at 500 eV (PAW, Γ point, dipole correction) then relaxed it for up to 12 steps, towards 0.12 eV/Å. Atoms tagged 0 stayed where the potentials put them, and those tagged 2 moved as one body. The undoped stacks' and crystalline oxides' values were calculated beforehand in the DFT code, with the same PAW files. A threshold shift is the vacuum step of a blank, which is the same stack with a layer of HfO₂, less this stack's. In trials with Tc alone, no chain of bonds joined the silica to the hafnia in 8 of 11 cells. The shift of such a cell is that of two separate faces with the oxide between them, and not of a bonded gate stack.", "check_against_measurements": "This method missed its check: for six elements, differences between mean shifts were 0.32 V off, where 0.25 was allowed and predicting no change gives 0.44. That supports a large change's direction, and not its size. The other quantities are unchecked. No measured shift was compared for Ce. No measured shift was compared for Tc.", "limits": "There is no silicon channel, gate metal or fixed charge, and the layer was put at the interface by hand. The potentials have no explicit long-range electrostatics. PET-MAD's energies favour large dipoles more than r²SCAN's do, so it probably exaggerates differences between layers. The slab's free faces can set its gap. The melt's height is fixed by an assumed volume for each oxide, which the added thickness mostly repeats.", "note": "This is one small glass. Its step scatters from glass to glass by 0.6 to 1.2 V, depending on the layer, so only the mean of many is a prediction. A state's shares are as the DFT code divides it among the atoms, and another division would give other shares.", "zero_of_the_shifts": "The blank only adds HfO₂ to HfO₂, which should shift nothing, yet its vacuum step lies 0.26 ± 0.05 V from that of the stack with no layer, for an unknown cause. So the zero of these shifts is unsure by about that much, and those from the blank were mostly more negative than the measured ones.", "threshold_shift_of_all_cells_V": {"mean": -0.52, "standard_error": 0.061, "cells": 114, "mean_from_the_stack_with_no_layer": -0.253}, "r2SCAN": {"vacuum_step_hafnia_less_silica_eV": -0.663, "slab_gap_eV": 0.532, "highest_filled_state_shares": {"O": 0.95, "Si": 0.0, "Hf": 0.04, "Tc": 0.0, "Ce": 0.0}, "lowest_empty_state_shares": {"O": 0.42, "Si": 0.01, "Hf": 0.01, "Tc": 0.47, "Ce": 0.09}, "threshold_shift_V": -0.303, "largest_force_left_eV_per_angstrom": 1.844, "dopants": {"Ce": {"effective_coordination_number": 4.77, "oxygen_bond_angstrom": 2.222, "share_of_its_oxygens_on_Si": 0.23, "share_of_its_oxygens_on_Hf": 0.63}, "Tc": {"effective_coordination_number": 4.13, "oxygen_bond_angstrom": 1.736, "share_of_its_oxygens_on_Si": 0.22, "share_of_its_oxygens_on_Hf": 0.22}}, "Si_O_Si_bridges": 43, "oxygens_on_one_Si": 10, "O_O_bonds": 0}, "HSE06_on_that_structure": {"vacuum_step_hafnia_less_silica_eV": -0.683, "slab_gap_eV": 1.383}, "structure_from_the_learned_potentials": {"cell_angstrom": [10.5, 10.5, 30.0], "elements": "O Si Si Si O O O Si O O O O O O O Si O O Si Si O O Si O O Si O O Si O Si O Si O Si O O O Si O O O O O Si Si O O O Si O O O O Si O O Si O O O O O Si O Si O Si Si Si O O O O Hf O O O Hf Hf O Hf O Hf Hf O O Hf O O O O Hf O O O O Hf Hf O O O Hf O O Hf O O O O Hf O Hf Hf O O Hf Hf Hf O O O O O O O O O Hf O O Hf Hf Hf Hf O O O O Hf O O O O O O Tc Tc O O Ce O O Ce O O O O O Ce O Ce O O O O O O Ce Ce O", "tags": "000101011001010100111011011100010111100000010000100101010111101011000101121212111112222212121112122222221121222112121211212212111121221211222111111111111111111111111111111", "positions_angstrom": [[7.743, 0.365, 5.511], [9.655, 6.299, 8.13], [7.18, 1.645, 6.386], [8.15, 6.478, 10.905], [1.966, 5.513, 5.713], [2.718, 3.948, 9.664], [10.245, 7.582, 7.345], [2.729, 9.42, 10.206], [2.222, 0.397, 10.735], [6.762, 8.245, 5.317], [7.498, 1.3, 7.964], [10.234, 0.239, 10.598], [8.402, 5.485, 7.479], [8.606, 10.048, 12.385], [0.429, 5.288, 8.051], [10.142, 9.829, 11.95], [3.124, 0.401, 6.737], [3.268, 7.054, 7.475], [1.322, 5.927, 14.539], [3.381, 10.445, 14.451], [6.765, 5.665, 10.65], [9.973, 4.476, 5.76], [5.236, 6.008, 11.116], [5.004, 7.328, 12.064], [5.882, 6.712, 7.304], [1.15, 7.128, 11.691], [7.63, 7.972, 11.156], [7.251, 10.249, 10.069], [1.796, 0.036, 7.607], [5.55, 1.588, 6.187], [4.544, 6.226, 8.062], [2.233, 8.031, 10.89], [3.195, 3.532, 8.154], [9.168, 6.565, 9.636], [1.716, 4.079, 10.932], [0.543, 10.487, 13.149], [1.093, 5.619, 10.997], [1.057, 1.199, 8.502], [6.973, 10.341, 8.513], [4.412, 6.795, 5.177], [4.245, 4.676, 7.68], [9.366, 8.758, 5.325], [4.045, 2.17, 8.263], [4.735, 4.796, 12.064], [7.913, 9.271, 5.906], [8.308, 4.665, 6.082], [7.144, 5.593, 5.278], [2.264, 9.379, 8.653], [2.238, 3.707, 12.43], [2.872, 6.86, 5.898], [5.365, 10.351, 8.155], [4.532, 6.343, 9.674], [7.734, 9.245, 7.554], [4.292, 9.402, 10.603], [6.051, 6.814, 5.692], [0.713, 2.738, 10.694], [7.751, 3.126, 6.056], [7.395, 9.505, 11.5], [0.914, 6.801, 15.829], [0.136, 4.839, 14.236], [1.529, 6.9, 13.242], [1.903, 3.441, 7.142], [10.41, 8.23, 11.683], [0.908, 4.65, 6.619], [4.322, 2.738, 16.366], [4.723, 8.918, 12.104], [0.64, 10.018, 6.636], [0.274, 8.526, 6.145], [4.538, 0.976, 7.305], [0.934, 1.218, 10.124], [1.712, 7.989, 5.507], [6.096, 9.71, 12.417], [6.865, 1.605, 16.728], [2.215, 5.824, 23.002], [10.368, 2.156, 20.42], [10.188, 2.328, 22.795], [5.247, 5.295, 16.216], [2.216, 9.324, 23.004], [4.349, 6.21, 17.69], [6.938, 5.757, 20.254], [8.74, 7.007, 16.985], [0.416, 5.832, 20.62], [5.497, 2.681, 18.683], [3.682, 9.323, 24.402], [6.346, 0.58, 23.3], [7.461, 2.331, 23.003], [4.934, 5.829, 22.818], [6.346, 7.578, 23.3], [9.018, 0.408, 21.058], [4.977, 0.577, 24.774], [8.323, 4.011, 16.167], [7.792, 4.08, 24.819], [1.189, 7.783, 17.557], [0.4, 6.326, 18.632], [0.837, 3.9, 21.165], [7.459, 9.329, 23.005], [3.105, 7.645, 17.383], [3.682, 2.322, 24.402], [8.938, 2.328, 24.383], [10.231, 7.578, 24.749], [7.79, 0.581, 24.818], [10.187, 5.827, 22.795], [3.681, 5.823, 24.4], [4.933, 9.328, 22.819], [0.714, 7.682, 21.229], [7.478, 9.572, 20.6], [2.534, 7.572, 24.818], [6.263, 0.61, 21.224], [2.534, 4.073, 24.818], [4.977, 7.574, 24.775], [1.102, 0.573, 23.283], [2.456, 5.783, 20.33], [2.592, 0.367, 19.28], [1.102, 4.073, 23.28], [7.183, 0.25, 18.929], [2.533, 0.572, 24.823], [4.918, 0.931, 17.207], [8.938, 5.827, 24.382], [2.255, 2.964, 17.438], [0.027, 0.768, 18.9], [10.232, 4.075, 24.751], [8.981, 8.79, 19.516], [10.229, 0.578, 24.75], [4.977, 4.077, 24.776], [6.803, 7.646, 21.044], [4.934, 2.33, 22.819], [1.234, 0.625, 21.107], [2.731, 5.147, 14.824], [0.025, 9.48, 20.548], [8.588, 2.62, 19.432], [2.216, 2.322, 23.004], [6.741, 2.175, 20.094], [1.101, 7.574, 23.28], [8.938, 9.327, 24.382], [6.311, 3.648, 16.705], [7.461, 5.828, 23.003], [5.032, 5.902, 19.552], [2.674, 0.988, 17.399], [7.792, 7.578, 24.817], [6.346, 4.079, 23.301], [10.187, 9.328, 22.795], [0.425, 3.389, 18.488], [1.159, 2.853, 15.798], [10.473, 9.35, 16.842], [3.173, 4.637, 18.07], [7.074, 7.046, 14.811], [0.164, 9.762, 15.041], [7.371, 7.774, 16.309], [8.952, 5.445, 20.131], [7.137, 4.907, 18.327], [3.617, 4.248, 20.351], [1.992, 9.744, 15.16], [9.724, 8.545, 14.404], [8.785, 0.629, 17.58], [6.278, 3.639, 14.482], [3.02, 1.458, 13.989], [4.443, 10.471, 18.944], [7.686, 9.447, 16.15], [6.052, 7.647, 17.426], [8.423, 4.49, 13.864], [6.362, 4.004, 21.087], [4.234, 3.906, 13.992], [4.535, 10.36, 15.574], [1.535, 9.135, 19.156], [9.833, 0.785, 15.328], [8.805, 5.786, 12.203], [2.639, 2.425, 19.563], [9.289, 2.761, 13.312], [9.322, 4.704, 17.947], [0.858, 2.466, 13.805], [3.676, 9.406, 13.228]]}, "structure_after_r2SCAN": {"cell_angstrom": [10.5, 10.5, 30.0], "elements": "O Si Si Si O O O Si O O O O O O O Si O O Si Si O O Si O O Si O O Si O Si O Si O Si O O O Si O O O O O Si Si O O O Si O O O O Si O O Si O O O O O Si O Si O Si Si Si O O O O Hf O O O Hf Hf O Hf O Hf Hf O O Hf O O O O Hf O O O O Hf Hf O O O Hf O O Hf O O O O Hf O Hf Hf O O Hf Hf Hf O O O O O O O O O Hf O O Hf Hf Hf Hf O O O O Hf O O O O O O Tc Tc O O Ce O O Ce O O O O O Ce O Ce O O O O O O Ce Ce O", "tags": "000101011001010100111011011100010111100000010000100101010111101011000101121212111112222212121112122222221121222112121211212212111121221211222111111111111111111111111111111", "positions_angstrom": [[7.743, 0.365, 5.511], [9.655, 6.299, 8.13], [7.18, 1.645, 6.386], [8.157, 6.5, 10.891], [1.966, 5.513, 5.713], [2.723, 3.94, 9.647], [10.245, 7.582, 7.345], [2.728, 9.4, 10.206], [2.211, 0.383, 10.734], [6.762, 8.245, 5.317], [7.498, 1.3, 7.964], [10.222, 0.19, 10.531], [8.402, 5.485, 7.479], [8.632, 10.008, 12.36], [0.429, 5.288, 8.051], [10.15, 9.78, 11.878], [3.124, 0.401, 6.737], [3.268, 7.054, 7.475], [1.245, 5.73, 14.449], [3.508, 10.475, 14.435], [6.794, 5.642, 10.654], [9.973, 4.476, 5.76], [5.261, 6.02, 11.093], [5.03, 7.328, 12.043], [5.882, 6.712, 7.304], [1.157, 7.07, 11.651], [7.605, 7.985, 11.102], [7.256, 10.284, 10.07], [1.796, 0.036, 7.607], [5.55, 1.588, 6.187], [4.544, 6.226, 8.062], [2.25, 8.002, 10.892], [3.195, 3.532, 8.154], [9.177, 6.58, 9.629], [1.698, 4.064, 10.874], [0.602, 10.451, 13.028], [1.065, 5.586, 10.918], [1.057, 1.199, 8.502], [6.973, 10.341, 8.513], [4.412, 6.795, 5.177], [4.245, 4.676, 7.68], [9.366, 8.758, 5.325], [4.045, 2.17, 8.263], [4.752, 4.794, 12.003], [7.913, 9.271, 5.906], [8.308, 4.665, 6.082], [7.144, 5.593, 5.278], [2.264, 9.379, 8.653], [2.276, 3.693, 12.339], [2.872, 6.86, 5.898], [5.365, 10.351, 8.155], [4.557, 6.367, 9.665], [7.734, 9.245, 7.554], [4.287, 9.406, 10.607], [6.051, 6.814, 5.692], [0.705, 2.709, 10.678], [7.751, 3.126, 6.056], [7.395, 9.514, 11.48], [0.81, 6.634, 15.714], [0.068, 4.644, 14.106], [1.554, 6.729, 13.183], [1.903, 3.441, 7.142], [10.425, 8.182, 11.636], [0.908, 4.65, 6.619], [4.348, 2.67, 16.287], [4.742, 8.914, 12.094], [0.64, 10.018, 6.636], [0.274, 8.526, 6.145], [4.538, 0.976, 7.305], [0.923, 1.188, 10.106], [1.712, 7.989, 5.507], [6.104, 9.727, 12.4], [6.978, 1.627, 16.499], [1.98, 5.963, 22.656], [10.661, 2.427, 19.747], [9.953, 2.468, 22.449], [5.163, 5.181, 15.853], [1.981, 9.464, 22.659], [4.37, 6.15, 17.379], [6.8, 5.846, 19.946], [8.612, 6.917, 16.434], [0.181, 6.016, 20.343], [5.599, 2.528, 18.566], [3.446, 9.462, 24.056], [6.111, 0.719, 22.954], [7.226, 2.47, 22.657], [4.698, 5.968, 22.472], [6.111, 7.717, 22.955], [8.604, 0.496, 20.417], [4.741, 0.716, 24.429], [8.241, 4.052, 15.863], [7.557, 4.219, 24.473], [1.207, 7.738, 17.37], [0.163, 6.434, 18.37], [0.84, 4.129, 20.81], [7.223, 9.469, 22.659], [3.1, 7.556, 17.081], [3.446, 2.462, 24.056], [8.703, 2.468, 24.037], [9.995, 7.718, 24.404], [7.555, 0.72, 24.472], [9.952, 5.967, 22.449], [3.445, 5.962, 24.054], [4.698, 9.468, 22.473], [0.432, 7.851, 20.898], [7.08, 9.609, 20.115], [2.298, 7.712, 24.473], [6.088, 0.74, 20.861], [2.298, 4.213, 24.472], [4.742, 7.714, 24.43], [0.866, 0.713, 22.937], [2.248, 6.074, 19.908], [2.513, 0.28, 19.163], [0.866, 4.212, 22.934], [6.718, 0.011, 18.349], [2.298, 0.712, 24.477], [5.068, 0.768, 17.342], [8.703, 5.966, 24.037], [2.413, 2.846, 17.132], [0.024, 0.811, 18.426], [9.997, 4.214, 24.405], [8.722, 8.906, 19.031], [9.994, 0.717, 24.405], [4.742, 4.216, 24.43], [6.597, 7.712, 20.7], [4.699, 2.469, 22.473], [0.974, 0.691, 20.771], [2.551, 4.817, 14.852], [-0.29, 9.624, 20.195], [8.653, 2.71, 19.024], [1.981, 2.461, 22.658], [6.911, 2.337, 20.042], [0.866, 7.714, 22.934], [8.702, 9.467, 24.037], [6.27, 3.58, 16.497], [7.225, 5.968, 22.658], [4.882, 5.959, 19.314], [2.878, 0.898, 17.327], [7.556, 7.717, 24.471], [6.111, 4.218, 22.955], [9.951, 9.467, 22.449], [0.403, 3.58, 18.091], [1.138, 2.467, 15.665], [10.459, 9.241, 16.618], [3.203, 4.573, 17.906], [6.796, 7.154, 14.379], [0.209, 9.753, 14.917], [7.222, 7.762, 15.892], [8.79, 5.503, 19.813], [6.958, 4.974, 18.004], [3.294, 4.478, 20.144], [2.023, 9.87, 15.066], [9.922, 8.47, 14.191], [8.634, 0.544, 17.432], [6.266, 3.438, 14.276], [3.207, 1.474, 13.888], [4.343, 10.26, 19.019], [7.646, 9.418, 15.801], [5.977, 7.626, 17.113], [8.35, 4.262, 13.599], [6.284, 4.113, 20.801], [4.236, 3.801, 13.862], [4.633, 10.329, 15.578], [1.369, 9.148, 18.901], [9.696, 0.64, 15.094], [8.837, 5.83, 12.183], [2.18, 2.402, 19.328], [9.332, 2.576, 13.093], [9.221, 4.817, 17.601], [0.902, 2.425, 13.636], [3.717, 9.37, 13.249]]}, "run_times": ["melt and quench of 2 cells with the learned potential PET-MAD, 64 runs (171 atoms): 2,659 to 7,281 s each on 4 vCPUs (AMD EPYC, Intel Xeon).", "r²SCAN relaxation, 127 runs (171 atoms): 703 to 15,956 s each on 16 vCPUs (AMD EPYC, Intel Xeon).", "HSE06 single point, 4 runs (171 atoms): 905 to 3,491 s each on 16 vCPUs (AMD EPYC, Intel Xeon).", "r²SCAN relaxation, with no result as it passed its time limit: 21,604 s on 16 vCPUs (AMD EPYC)."]}